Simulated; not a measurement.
{"formula": "RaCuAmS3", "space_group": "Cmcm", "property": "relaxed structure and formation energy", "method": {"name": "r²SCAN", "program": "dft", "known_error": "On compounds of Pa to Cm in our tests, with or without rVV10, it missed over 50 measured formation enthalpies by 0.07 to 0.08 eV per atom and 147 volumes by 2.2% on average."}, "notes": ["DFT took every step of the relaxation. No distortion of lower symmetry was looked for, except any that an order of spins or orbitals brings, so the crystal may be unstable against one.", "The values with spin–orbit coupling rest on a further run, with no atom moved and the spins started along c. All the others leave it out. With Pa to Cm we haven't tested the coupling's effect on the formation energy against measurement, and it can differ much between functionals and between programs.", "The hull is built from a list of measured and predicted phases of these elements, in the same method. Most of those were relaxed by a learned potential and then loosely by DFT, which in a few left the potential's cell as it was.", "In our tests the cohesive energies of 22 transition metals missed by 0.4 eV per atom on average, and a compound carries its elements' errors in proportion.", "In our tests the cohesive energies of Th to Cm missed by up to 1 eV per atom.", "The density takes Am's mass number as 243.", "The states at the Fermi level are averaged over about 0.1 eV.", "A label such as S1 counts that element's sites, in the structure's order.", "Nearly all the compounds of Am and Ra from which the hull is built are copies of like elements' compounds, so a missing competing phase is likelier than usual.", "A partly filled 5f shell has several states in r²SCAN, and a calculation can end in one that is up to 0.1 eV per atom above the lowest, with another gap and another ranking of the magnetic orders. In our tests against measurement, r²SCAN bound trivalent americium too weakly, by about 0.8 eV for each Am atom, and tetravalent by 0.4. So it can make americium divalent where it really isn't.", "The moments on americium are the spins alone, without the orbital moment. In trivalent americium, the usual kind, the orbital moment cancels the spin, so americium may really have no moment.", "Radium and americium have no stable isotopes, so this crystal is radioactive.", "r²SCAN puts the filled 5f levels of americium too high and the empty ones too low, which can close a gap, and then makes its magnetic order unreliable.", "r²SCAN can give a metal moments that are too large, or that the real one lacks, and can choose the wrong order."], "caution": "Some of these results are doubtful; see the notes after them.", "structure": {"cell": {"a": 4.111, "b": 13.777, "c": 10.508}, "sites": [["Ra", "4c", 0, 0.2581, 0.25], ["Cu", "4c", 0, 0.5357, 0.25], ["Am", "4a", 0, 0, 0], ["S", "4c", 0, 0.9431, 0.25], ["S", "8f", 0, 0.3691, 0.5672]], "relaxed_in": "r²SCAN", "before_relaxation": {"source": "a guess, made by putting other elements into another crystal's structure, with its cell estimated from like compounds, by learned potentials and a fit to DFT's volumes", "space_group": "Cmcm", "cell": {"a": 4.185, "b": 13.584, "c": 10.552}, "sites": [["Ra", "4c", 0, 0.2553, 0.25], ["Cu", "4c", 0, 0.5327, 0.25], ["Am", "4a", 0, 0, 0], ["S", "4c", 0, 0.9359, 0.25], ["S", "8f", 0, 0.3667, 0.5728]]}}, "values": {"formation_energy_eV_per_atom": -1.752, "energy_above_hull_meV_per_atom": 0, "cohesive_energy_eV_per_atom": 4.5, "band_gap_eV": 0.0, "states_at_fermi_level_per_eV_per_atom": 0.44, "unenhanced_sommerfeld_coefficient_mJ_per_K2_per_mol_of_atoms": 1.04, "density_g_per_cm3": 7.02, "volume_Å3_per_atom": 24.79, "magnetic_order": "ferromagnetic", "kind_of_order_is_decided_in_this_method": false, "net_moment_μB_per_formula_unit": 6.0, "formation_energy_with_spin_orbit_eV_per_atom": -1.772, "band_gap_with_spin_orbit_eV": 0.0, "states_at_fermi_level_with_spin_orbit_per_eV_per_atom": 0.57, "dimensions_of_bonding": 3, "is_polar": false, "nearest_neighbours_Å": {"Cu–S": 2.33, "Am–S": 2.74, "Ra–S": 3.27}, "neighbours": {"Ra": "8 S (2 at 3.27, 4 at 3.31 and 2 at 3.67 Å) [1 more S at 4.34 Å]", "Cu": "4 S (2 at 2.33 and 2 at 2.42 Å) [CuS₄ tetrahedron, angles 107 to 116°]", "Am": "6 S (2 at 2.74 and 4 at 2.82 Å) [AmS₆ octahedron, angles 87 to 93°]", "S1": "2 Cu at 2.42 Å (116° apart), 2 Am at 2.74 Å and 2 Ra at 3.27 Å", "S2": "1 Cu at 2.33 Å, 2 Am at 2.82 Å and 3 Ra (2 at 3.31 and 1 at 3.67 Å)"}, "shortest_distances_of_other_pairs_Å": {"Cu–Am": 3.37, "Ra–Cu": 3.69}, "lowest_mixture_of_other_formulas": [{"formula": "Ra2Cu2AmS5", "space_group": "C2/m", "share_of_atoms": 0.667, "formation_energy_eV_per_atom": -1.578, "structure_is_by_analogy": true}, {"formula": "Am3S4", "space_group": "I-43d", "share_of_atoms": 0.233, "formation_energy_eV_per_atom": -2.149, "structure_is_by_analogy": true}, {"formula": "RaS", "space_group": "Fm-3m", "share_of_atoms": 0.067, "formation_energy_eV_per_atom": -2.269, "structure_is_by_analogy": true}, {"formula": "Cu", "share_of_atoms": 0.033}], "energy_above_that_mixture_meV_per_atom": -47}, "notes_on_the_results": {"notes": ["Through its 8 S, Ra shares faces with 2 Ra, edges with 4 Ra, 3 Cu and 6 Am, and corners with 4 Cu and 4 Am. Through its 4 S, Cu shares edges with 3 Ra and 4 Am, and corners with 4 Ra and 2 Cu (Cu–S–Cu 116°). Through its 6 S, Am shares edges with 6 Ra, 4 Cu and 2 Am, and corners with 4 Ra and 2 Am (Am–S–Am 147°).", "The formation energy is relative to bcc Ra, fcc Cu, distorted double hcp Am (antiferromagnetic in r²SCAN, unlike the real metal) and orthorhombic S₈.", "Another structure of this formula, one built by analogy with a form of BaLaCuS₃, in space group Pnma, is level with the crystal, and has nearly the same volume.", "The relaxed crystal is itself among the listed phases, one built by analogy with a form of BaGdCuS₃.", "The magnetic order is undecided, since the lowest states are too close to rank with confidence."]}, "run_times": {"relaxation_and_ground_state": ["r²SCAN single point, 3 runs (12 atoms, spin-polarised): from 67 s (48 k-points) to 1.7 min (120 k-points, light settings) on 4 vCPUs (Intel Xeon), summing to 4.4 min.", "r²SCAN single point, 15 runs (spin-polarised): from 22 s (12 atoms, 144 k-points, light settings) to 2.7 min (24 atoms, 144 k-points) on 16 vCPUs (Intel Xeon), summing to 14 min.", "r²SCAN relaxation (12 atoms, 144 k-points, spin-polarised, 7 steps): 3.0 min on 16 vCPUs (Intel Xeon).", "r²SCAN single point with band energies, 2 runs (12 atoms, 288 k-points, spin-polarised): 69 s (bands at 8 k-points) and 2.1 min (bands at 160 k-points) on 16 vCPUs (Intel Xeon).", "r²SCAN single point with density of states (12 atoms, 96 k-points, 768-point k-mesh for the density of states, spin-polarised): 66 s on 16 vCPUs (Intel Xeon).", "r²SCAN+SOC single point with density of states (12 atoms, 96 k-points, 768-point k-mesh for the density of states): 7.7 min on 16 vCPUs (Intel Xeon).", "Together these used 8.1 vCPU-hours."]}}